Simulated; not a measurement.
{"material": "amorphous Zn₄₀Sn₂₃Al₂₁In₁₆ oxide", "nominal_atomic_percent": {"Al": 8.7, "In": 6.63, "O": 58.59, "Sn": 9.52, "Zn": 16.56}, "how_its_cells_were_made": "The learned potential PET-MAD-S 1.6 cooled 6 melts of about 102 atoms (starting temperature 3200 to 4000 K) at 71 to 88 K/ps, with its pressure corrected to DFT's, to 45% of their starting temperature, and then to 300 K in a few ps. VASP, in r²SCAN+rVV10 without spin, then relaxed each glass's atoms and volume at 0 K. Springs kept the hot anions from pairing. So fast a quench leaves more disorder than a real glass has, and the composition may really crystallise or unmix.", "cell": "Number 3 of 6. One cell's values scatter about the glass's.", "atoms_in_the_cell": {"Al": 8, "In": 6, "O": 57, "Sn": 10, "Zn": 16}, "structure": {"method": "A learned potential's quench, last relaxed in r²SCAN+rVV10 by our DFT code.", "cubic_cell_side_angstrom": 10.593, "positions_angstrom": {"Al": [[5.84, 6.57, 6.63], [8.4, 1.96, 5.36], [3.78, 8.27, 5.53], [0.89, 9.52, 6.25], [8.62, 7.42, 0.13], [1.98, 7.5, 3.83], [1.34, 10.01, 1.75], [4.18, 0.61, 1.67]], "In": [[7.93, 8.69, 5.32], [3.15, 10.22, 9.16], [4.7, 5.5, 1.83], [4.66, 3.65, 4.72], [1.23, 7.4, 0.64], [9.33, 4.23, 0.44]], "O": [[0.94, 6.1, 3.69], [1.6, 9.52, 0.04], [6.93, 9.66, 3.39], [5.57, 5.94, 8.41], [4.28, 1.05, 10.56], [9.73, 7.7, 1.48], [4.32, 9.8, 4.74], [4.6, 9.54, 1.78], [8.61, 3.79, 2.43], [8.22, 2.21, 7.16], [7.54, 3.0, 10.53], [1.53, 9.22, 7.91], [4.58, 0.04, 7.55], [2.82, 2.8, 5.5], [5.2, 1.68, 2.6], [10.37, 2.39, 0.65], [2.31, 1.66, 8.89], [4.57, 8.59, 9.49], [10.42, 3.93, 9.1], [6.04, 5.01, 5.62], [7.92, 0.95, 1.58], [9.76, 0.56, 9.17], [9.71, 7.76, 9.37], [9.76, 9.3, 6.59], [9.43, 8.88, 3.89], [2.5, 3.57, 0.65], [7.64, 8.88, 0.49], [0.49, 2.86, 6.76], [1.56, 8.51, 2.52], [7.91, 5.81, 10.56], [3.71, 7.3, 3.99], [0.44, 5.35, 0.9], [8.29, 6.52, 4.33], [5.54, 2.89, 8.54], [10.32, 0.02, 1.89], [4.19, 7.34, 6.92], [3.05, 4.29, 8.61], [2.0, 6.71, 9.36], [5.88, 7.18, 1.87], [7.98, 5.01, 7.94], [1.64, 0.4, 5.63], [7.42, 0.27, 5.85], [9.03, 3.79, 5.33], [5.21, 1.87, 5.7], [1.9, 8.28, 5.45], [0.92, 3.06, 3.13], [5.96, 7.77, 5.12], [10.33, 6.07, 7.01], [7.1, 0.1, 8.7], [7.23, 2.39, 4.11], [2.83, 6.29, 1.45], [2.47, 0.69, 2.15], [5.18, 4.22, 0.22], [6.09, 4.35, 2.95], [9.8, 1.36, 4.44], [3.51, 4.44, 3.25], [7.15, 7.82, 7.26]], "Sn": [[9.61, 4.16, 7.24], [0.97, 2.17, 4.93], [6.62, 4.55, 9.36], [6.87, 2.68, 2.01], [7.64, 4.7, 4.23], [8.62, 9.59, 2.19], [3.88, 2.9, 9.85], [6.22, 1.39, 7.39], [1.76, 4.78, 2.38], [5.3, 8.43, 3.32]], "Zn": [[3.85, 6.74, 8.79], [5.94, 9.1, 8.19], [8.82, 0.13, 7.51], [5.68, 8.57, 0.45], [2.35, 3.09, 7.35], [0.07, 9.48, 9.29], [9.83, 7.0, 3.35], [6.05, 0.66, 4.27], [3.58, 0.67, 5.87], [8.13, 1.0, 10.2], [8.76, 6.93, 7.84], [9.67, 1.89, 2.48], [1.0, 7.21, 7.82], [0.41, 2.01, 9.36], [1.51, 2.11, 1.38], [1.52, 4.8, 9.77]]}}, "density": {"method": "The volume that VASP's r²SCAN+rVV10 gave after the learned potential's quench.", "known_error": "It was 4% from the measured density (root mean square) in 45 oxide glasses and dense films.", "g_per_cm3": 5.66}, "thermal_conductivity": {"method": "Calculated by the harmonic theory of Allen and Feldman, in r²SCAN+rVV10 without spin, by our plane-wave PAW DFT code. That relaxed the cell's atoms again at its volume, to 0.003 eV/Å, and found its force constants by perturbation theory, at 500 eV and Γ. They were interpolated to 4×4×4 wavevectors, with the long-ranged forces of the Born charges. A mode's diffusivity sums its couplings to the others by the heat flux, and we gave that sum's delta function a Gaussian's standard deviation of 1.2 meV, which is four spacings of the lower half of the modes. The modes have Bose–Einstein statistics, and the structure is frozen at every temperature. Anharmonicity, the long free paths of sound waves, any electrons' heat and a film's interfaces are left out.", "known_error": "It usually reads low, and it failed its check on films. For about 55 bulk oxide glasses at room temperature, it gave a median 0.8 of the measured value, and 0.65 to 1.1 for eight in ten. About a quarter of those were measured as diffusivities, which we multiplied by our own heat capacities. For 19 oxide and nitride films the median was 0.8 too, but that range was 0.5 to 1.6, and it predicted the changes between one laboratory's films no better than assuming none. In–Zn and In–Ga–Zn oxides read 0.45 to 0.75, and no oxide of Hf or Zr could be checked. Other temperatures are nearly unchecked, and the cold values can be much lower still, as Si₃N₄'s was at 100 K.", "cautions": ["Some of these results are doubtful; see the notes after them."], "at_300_k_w_per_m_k": 0.8, "along_x_y_and_z_at_300_k_w_per_m_k": [0.894, 0.738, 0.769], "by_temperature_w_per_m_k": {"100 K": 0.432, "150 K": 0.579, "200 K": 0.681, "250 K": 0.751, "300 K": 0.8, "400 K": 0.86, "500 K": 0.893, "600 K": 0.913}, "notes_on_the_results": {"cautions": ["In this cell, some interpolated modes away from Γ are imaginary, and are left out."]}}, "dielectric_response": {"method": "Perturbation theory in r²SCAN+rVV10 by our DFT code, on a shifted 2×2×2 mesh, with the ions' part from the harmonic modes at Γ. One soft mode can dominate that part in a cell.", "known_error": "These weren't themselves checked against measurements. In 356 oxide cells both constants were a median 2% above those of a method in VASP, whose static constant erred by about 25% against measured oxides. That one was 1.6 to 1.8 times too high for five of nine films with much La or Zr, and only 0.4 to 0.6 of the four highest measured constants, those of Nb₂O₅, SrTa₂O₆, LaLuO₃ and a bismuth borate.", "electronic_dielectric_constant": 3.89, "static_dielectric_constant": 14.5, "mean_born_charges_e": {"Al": 2.78, "In": 3.33, "O": -2.03, "Sn": 3.96, "Zn": 2.1}}, "run_times": ["r²SCAN+rVV10 relaxation, perturbation theory with a field and Allen–Feldman sums in our DFT code (97 atoms): 526 s on 16 vCPUs (AMD EPYC)."]}